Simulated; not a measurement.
{"formula": "BaCuF4", "space_group": "I4/mcm", "property": "relaxed structure and formation energy", "method": {"name": "r²SCAN", "program": "dft", "known_error": "On oxides and halides in our tests, it missed measured formation enthalpies by 0.07 eV per atom and volumes by 1% on average. Its competing phases and elements may have used any of our builds. Put on one zero, their energies agreed within 0.13 meV per atom in nine of ten, but about one magnetic run in fifty ended in another state."}, "notes": ["A learned potential took the relaxation's first steps, and DFT finished it. No distortion of lower symmetry was looked for, except any that an order of spins or orbitals brings, so the crystal may be unstable against one.", "The hull is built from a list of measured and predicted phases of these elements, in the same method. Most of those were relaxed by a learned potential and then loosely by DFT, which in a few left the potential's cell as it was.", "In our tests the cohesive energies of 22 transition metals missed by 0.4 eV per atom on average, and a compound carries its elements' errors in proportion.", "The formation energy is relative to bcc Ba, fcc Cu and F₂ molecules.", "Its gap is called direct or indirect in the zone of the magnetic cell, which is twice as large as the crystal's primitive cell and folds its bands.", "r²SCAN can choose the wrong magnetic order, or give one to a crystal that really has none."], "caution": "Some of these results are doubtful; see the notes after them.", "values": {"formation_energy_eV_per_atom": -3.018, "energy_above_hull_meV_per_atom": 20, "cohesive_energy_eV_per_atom": 4.59, "band_gap_eV": 2.52, "gap_is_direct": false, "least_direct_gap_eV": 2.61, "density_g_per_cm3": 4.68, "volume_Å3_per_atom": 16.36, "magnetic_order": "antiferromagnetic", "kind_of_order_is_decided_in_this_method": true, "net_moment_μB_per_formula_unit": 0.0, "dimensions_of_bonding": 3, "is_polar": false, "nearest_neighbours_Å": {"Cu–F": 1.89, "Ba–F": 2.66}, "neighbours": {"Ba": "8 F at 2.66 Å [BaF₈ square antiprism]", "Cu": "4 F at 1.89 Å [CuF₄ square]", "F": "1 Cu at 1.89 Å and 2 Ba at 2.66 Å"}, "lowest_mixture_of_other_formulas": [{"formula": "Ba6Cu11F34", "space_group": "P-1", "share_of_atoms": 0.531, "formation_energy_eV_per_atom": -2.689, "structure_is_from": "the Materials Project"}, {"formula": "Ba2CuF6", "space_group": "Cmce", "share_of_atoms": 0.469, "formation_energy_eV_per_atom": -3.434, "structure_is_from": "the Materials Project"}], "energy_above_that_mixture_meV_per_atom": 20}, "measured": ["Measured on BaCuF4 (Cmc21): volume 14.46 Å³/atom (diffraction)."], "structure": {"cell": {"a": 5.991, "c": 10.936}, "sites": [["Ba", "4a", 0, 0, 0.25], ["Cu", "4d", 0, 0.5, 0], ["F", "16l", 0.1594, 0.6594, 0.1202]], "relaxed_in": "r²SCAN", "before_relaxation": {"source": "a calculated one from the Alexandria database", "space_group": "I4/mcm", "cell": {"a": 6.089, "c": 11.036}, "sites": [["Ba", "4a", 0, 0, 0.25], ["Cu", "4d", 0, 0.5, 0], ["F", "16l", 0.1591, 0.6591, 0.121]]}}, "notes_on_the_results": {"notes": ["The lowest orders that were compared lie within 1 meV per magnetic atom of each other, so in this method the crystal would order only below about 10 K, if at all, unless other pairs of spins couple more strongly.", "Through its 8 F, Ba shares edges with 4 Ba, and corners with 8 Cu. Through its 4 F, Cu shares corners with 8 Ba.", "Another structure of this formula, a measured one (COD 1534092) in space group Cmc2_1, lies 20 meV per atom below the crystal. That structure has a formation energy of −3.038 eV per atom and 14.4 Å³ per atom, and is listed with 12 atoms in its primitive cell. On its own mesh of k-points, that structure's gap is 1.0 eV in r²SCAN (a full calculation may find another magnetic order, and a gap that differs by about 1 eV).", "The relaxed crystal is itself among the listed phases, one built by analogy with a form of SrCuF₄.", "Without a U, the gap in r²SCAN of a compound with moments on an open d shell can be several times too narrow."]}, "run_times": {"relaxation_and_ground_state": ["The learned potential PET-MAD, first guess at the structure, which DFT may not use (12 atoms): 11 s on 4 vCPUs (Intel Xeon).", "r²SCAN single point, 10 runs: from 7 s (12 atoms, 75 k-points, light settings) to 25 s (24 atoms, 32 k-points, spin-polarised, light settings) on 4 vCPUs (AMD EPYC), summing to 2.7 min.", "r²SCAN single point, 2 runs (24 atoms, spin-polarised): 12 s (32 k-points, light settings) and 12 s (100 k-points) on 16 vCPUs (AMD EPYC).", "r²SCAN relaxation (12 atoms, 75 k-points, spin-polarised, 5 steps): 9 s on 16 vCPUs (AMD EPYC).", "r²SCAN single point with band energies, 2 runs (24 atoms, 100 k-points, spin-polarised): 16 s (bands at 23 k-points) and 20 s (bands at 25 k-points) on 16 vCPUs (AMD EPYC).", "Together these used 30 vCPU-minutes."]}}